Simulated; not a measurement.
{"formula": "LaAuOTe", "space_group": "Cmme", "property": "orbital make-up of the electronic states", "method": {"name": "r²SCAN, with Löwdin's projections of the states", "program": "our DFT code", "known_error": "In our tests on 61 crystals, our DFT code and VASP agreed within 0.05 eV on a centre and 1 point on a share nine times in ten, but another choice of orbitals often changes a share by 10 to 60% of itself, and typically moves a centre by 0.1 eV, or by 0.3 for an early metal's d and 0.7 for a metal's p."}, "notes": ["Our DFT code projects the states on free atoms' orbitals, made orthogonal by Löwdin's method, and our own script averages over energy, so counts and shares are approximate.", "A shell's centre is the mean energy of the middle 80% of its filled states, over all its element's atoms, and its marks are the means around their 10% and 90% points. Its count includes its share of the bonds, so a formally empty shell has one too.", "What a shell has below the lowest energy that is counted, as in the 2s bands of N, O and F, is left out, so its count can be short.", "Energies are from the valence-band top, and states are counted down to −12 eV, or −17 for Te 5s. A shell may have gaps between its marks, so its centre is a mean and needn't be a level. Weight in a distant band can pull a mark far out, and the centre too.", "The shares of the highest filled and the lowest empty state are means over any states that are degenerate with them. Those within 0.3 eV can differ, since a flatter band nearby can outweigh that state.", "The d shell of La is wide enough to take in part of the neighbours' states, so its weight in the filled states can be too high.", "The f shell of La is empty in the free atom, so its count is mixed in from other states, and its weight in the filled states depends much on the projection.", "r²SCAN puts the empty f levels of La too low, so their share of the lowest empty states can be too high.", "These states are calculated without spin–orbit coupling, which would split Au 5d and Te 5p.", "The remaining notes are on the crystal's structure and ground state.", "With spin–orbit coupling a gap in r²SCAN is usually too narrow, so it needn't be nearer the real one than the gap without."], "caution": "Some of these results are doubtful; see the notes after them.", "values": {"filled_shells": {"La 5d": {"electrons_per_atom": 1.4, "centre_eV": -4.1, "lower_mark_eV": -6.7, "upper_mark_eV": -1.7}, "La 4f": {"electrons_per_atom": 0.2, "centre_eV": -3.25, "lower_mark_eV": -4.5, "upper_mark_eV": -1.2}, "Au 5d": {"electrons_per_atom": 9.8, "centre_eV": -3.98, "lower_mark_eV": -5.3, "upper_mark_eV": -2.3}, "O 2p": {"electrons_per_atom": 4.7, "centre_eV": -3.98, "lower_mark_eV": -4.7, "upper_mark_eV": -3.0}, "Te 5s": {"electrons_per_atom": 1.7, "centre_eV": -11.55, "lower_mark_eV": -12.0, "upper_mark_eV": -8.6}, "Te 5p": {"electrons_per_atom": 4.6, "centre_eV": -2.79, "lower_mark_eV": -5.6, "upper_mark_eV": -1.0}}, "shares_within_0.3_eV_of_the_valence_band_top_percent": {"Te 5p": 52, "Au 5d": 30, "La 5d": 4, "O 2p": 3, "La 4f": 2, "the rest": 9}, "shares_within_0.3_eV_of_the_conduction_band_bottom_percent": {"La 5d": 29, "Te 5p": 12, "La 4f": 5, "Au 5d": 3, "O 2p": 3, "Te 5s": 2, "the rest": 45}, "shares_of_the_highest_filled_state_percent": {"Te 5p": 53, "Au 5d": 30, "O 2p": 4, "La 5d": 4, "La 4f": 1, "the rest": 6}, "shares_of_the_lowest_empty_state_percent": {"La 5d": 33, "Te 5p": 12, "Au 5d": 3, "La 4f": 3, "O 2p": 3, "Te 5s": 2, "the rest": 44}}, "structure": {"cell": {"a": 5.969, "b": 6.017, "c": 10.331}, "sites": [["La", "4g", 0, 0.25, 0.3872], ["Au", "4e", 0.25, 0.25, 0], ["O", "4b", 0.25, 0, 0.5], ["Te", "4g", 0, 0.25, 0.7881]], "relaxed_in": "r²SCAN", "starting_structure": "a calculated one from the Open Quantum Materials Database"}, "ground_state": {"method": "r²SCAN", "program": "our DFT code", "energy_above_hull_meV_per_atom": 51, "magnetic_order": "none"}, "notes_on_the_results": {"notes": ["The rest of the states lies in shells that aren't named, such as most elements' outer s, or in no orbital, as between the atoms. At the conduction-band bottom it is so large that the named shells are a poor description. Most metals' empty p shells aren't projected on, so their neighbours' counts and shares take in part of that weight.", "The remaining notes are on the crystal's structure and ground state.", "Without spin–orbit coupling, a narrow gap in r²SCAN of a compound of Sb, Te, Hg or Tl can be too wide as well as too narrow."]}, "run_times": {"this_property": ["Our DFT code, r²SCAN single point with density of states (8 atoms, 147 k-points, 1,014-point k-mesh for the density of states): 16 s on 16 vCPUs (AMD EPYC)."]}}